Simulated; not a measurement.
{"material": "amorphous Ta₀.₇Zr₀.₃O₂.₃₅ on SiGe", "family": "amorphous insulators on silicon, germanium and other cubic channels", "design": {"channel": "SiGe", "host": "Ta", "guest": "Zr", "share": 0.3, "nitrogen": 0}, "what": "one cell of amorphous Ta₀.₇Zr₀.₃O₂.₃₅", "formula": "Ta20Zr9O68", "method": "Quenched from the melt with the learned potential PET-MAD, which also gave the vibrations, and relaxed with its cell in r²SCAN (our DFT code). The gap with vibrations is from one snapshot, so its difference from the gap at rest is noisy. A gap is at Γ. It passes over one filled level for every 20 anions, and up to as many empty ones that are spread over fewer than ten atoms. The optical permittivity is from r²SCAN in VASP.", "check_against_measurements": {"summary": "This method failed its check, against internal photoemission from one group on 12 channels and photoemission from seven groups on silicon. Between channels, a change in the insulator's conduction edge over the channel's valence edge was 0.68 eV off (root mean square), where 0.5 was allowed and predicting no change gives 0.70. A change of insulator was 0.69 eV off for electrons, against 0.64, and 0.87 for holes, against 0.92. Without silica, both were about twice as far off as predicting no change. Against internal photoemission, the conduction edges of insulators other than silica lay 0.5 eV too low on silicon, on average, and 0.5 eV too high on germanium. Barriers for holes were 0.7 eV too high on average, and Al₂O₃'s and HfO₂'s on silicon 0.9 to 2.3 eV too high. Nine of the alloy channels weren't compared, SiGe among them. The channel's gap, which the barrier for electrons subtracts, is unchecked, as are the density, the permittivity and the bonds.", "properties": {}}, "caveats": ["By our own rule, a cell is partly crystallised if its cations' strongest Bragg peak is over half a perfect crystal's. Glassy ones have 0.15 to 0.4 of it, and some lie between.", "The hybrid's gaps of these glasses can miss those of real films by about 2 eV either way. Silica's is 9.9 eV against a measured 8.9 (Afanas'ev and Stesmans, 2000)."], "quench_ps": 14.1, "partly_crystallised": false, "density_g_cm3": 6.249, "optical_permittivity_zz": 4.013, "gap_ev": {"r2scan": 3.784, "hse06": 4.833, "dielectric_dependent_pbe0": 5.594, "dielectric_dependent_pbe0_with_vibrations": 5.036}, "cations": {"Ta": {"anions_around": 5.6, "median_bond_angstrom": 1.957}, "Zr": {"anions_around": 6.111, "median_bond_angstrom": 2.097}}, "largest_force_left_ev_angstrom": 0.037, "structure_from_learned_potential": {"lattice_angstrom": [[11.355, 0.0, 0.0], [0.0, 11.355, 0.0], [0.0, 0.0, 11.355]], "sites_fractional": [["Ta", 0.6159, 0.6775, 0.211], ["O", 0.6181, 0.4379, 0.5114], ["O", 0.6538, 0.1406, 0.3428], ["O", 0.4052, 0.065, 0.7075], ["Ta", 0.111, 0.4004, 0.1447], ["Zr", 0.3508, 0.7421, 0.198], ["Zr", 0.3226, 0.5964, 0.6554], ["Ta", 0.1422, 0.7995, 0.6297], ["O", 0.7255, 0.9293, 0.1024], ["O", 0.1883, 0.9357, 0.9807], ["O", 0.074, 0.5462, 0.1883], ["Ta", 0.6111, 0.9394, 0.9706], ["O", 0.4358, 0.2338, 0.1866], ["O", 0.3105, 0.7722, 0.6225], ["O", 0.3721, 0.0477, 0.4328], ["Zr", 0.7239, 0.2133, 0.7929], ["Ta", 0.4755, 0.0713, 0.5601], ["O", 0.7463, 0.1629, 0.1073], ["Ta", 0.599, 0.1706, 0.1923], ["O", 0.332, 0.6144, 0.8262], ["O", 0.518, 0.905, 0.5508], ["O", 0.5311, 0.2439, 0.7889], ["O", 0.6036, 0.6807, 0.6079], ["O", 0.3167, 0.1542, 0.9444], ["O", 0.2366, 0.2278, 0.6989], ["Ta", 0.9564, 0.5893, 0.6374], ["O", 0.0544, 0.7485, 0.0603], ["O", 0.9173, 0.6201, 0.3409], ["Zr", 0.7712, 0.6602, 0.9114], ["Ta", 0.6725, 0.5345, 0.653], ["Ta", 0.7734, 0.1784, 0.4897], ["O", 0.6743, 0.0545, 0.8729], ["O", 0.934, 0.1366, 0.2159], ["O", 0.4473, 0.2487, 0.5456], ["Ta", 0.0428, 0.8563, 0.939], ["Ta", 0.8184, 0.4887, 0.3615], ["O", 0.4234, 0.5965, 0.4995], ["Ta", 0.3632, 0.207, 0.7987], ["O", 0.1366, 0.4421, 0.9628], ["O", 0.3181, 0.9218, 0.1923], ["Ta", 0.9843, 0.3991, 0.886], ["O", 0.9521, 0.9894, 0.9946], ["O", 0.4279, 0.4044, 0.3482], ["O", 0.5295, 0.0474, 0.101], ["O", 0.366, 0.374, 0.8474], ["O", 0.6517, 0.3296, 0.9499], ["Zr", 0.2573, 0.9305, 0.3707], ["O", 0.8613, 0.2695, 0.8912], ["O", 0.4491, 0.922, 0.9298], ["O", 0.6781, 0.545, 0.3111], ["O", 0.8241, 0.1985, 0.6458], ["O", 0.4739, 0.4643, 0.0142], ["Zr", 0.3389, 0.0011, 0.0339], ["O", 0.1477, 0.9109, 0.5097], ["Zr", 0.7942, 0.3416, 0.0668], ["Ta", 0.4559, 0.41, 0.5131], ["O", 0.6363, 0.1119, 0.5731], ["O", 0.383, 0.793, 0.3772], ["O", 0.0426, 0.3184, 0.7519], ["O", 0.0936, 0.304, 0.2784], ["O", 0.1754, 0.7664, 0.2926], ["O", 0.1087, 0.8544, 0.7794], ["O", 0.1414, 0.0535, 0.3073], ["O", 0.6611, 0.7996, 0.9053], ["O", 0.8186, 0.3221, 0.4271], ["Zr", 0.0224, 0.7214, 0.2323], ["O", 0.0013, 0.5379, 0.7914], ["Ta", 0.5419, 0.4135, 0.8544], ["Ta", 0.033, 0.1608, 0.3484], ["O", 0.0931, 0.2219, 0.4993], ["Ta", 0.8682, 0.0043, 0.1343], ["O", 0.6905, 0.3829, 0.7325], ["Ta", 0.1331, 0.3331, 0.6098], ["O", 0.8069, 0.6156, 0.7315], ["O", 0.7283, 0.6553, 0.095], ["O", 0.5175, 0.7922, 0.1401], ["Zr", 0.3009, 0.5209, 0.9636], ["O", 0.9884, 0.3234, 0.0537], ["O", 0.8556, 0.4147, 0.2174], ["O", 0.6215, 0.5636, 0.8371], ["O", 0.9, 0.0887, 0.4378], ["O", 0.9296, 0.8832, 0.2242], ["O", 0.816, 0.5355, 0.5404], ["O", 0.6215, 0.7591, 0.3635], ["O", 0.1451, 0.6255, 0.639], ["O", 0.027, 0.4545, 0.5586], ["Ta", 0.5104, 0.7539, 0.4862], ["O", 0.2765, 0.4268, 0.5782], ["O", 0.4878, 0.4779, 0.6832], ["Ta", 0.4531, 0.3996, 0.1834], ["O", 0.2833, 0.4098, 0.1366], ["O", 0.2826, 0.6574, 0.0681], ["O", 0.6215, 0.3463, 0.1751], ["O", 0.9058, 0.7706, 0.8877], ["O", 0.8503, 0.4872, 0.9591], ["O", 0.4733, 0.586, 0.2147], ["O", 0.9786, 0.7469, 0.5911]]}, "structure_after_r2scan": {"lattice_angstrom": [[11.493, -0.612, 0.178], [-0.612, 11.285, 0.021], [0.178, 0.021, 11.361]], "sites_fractional": [["Ta", 0.6134, 0.679, 0.2051], ["O", 0.6217, 0.4517, 0.4873], ["O", 0.6193, 0.1513, 0.374], ["O", 0.3869, 0.0622, 0.6805], ["Ta", 0.101, 0.3847, 0.1417], ["Zr", 0.3587, 0.756, 0.1948], ["Zr", 0.3344, 0.5842, 0.6562], ["Ta", 0.1807, 0.7915, 0.6435], ["O", 0.7364, 0.9329, 0.0963], ["O", 0.2117, 0.927, 0.0118], ["O", 0.0861, 0.5216, 0.2134], ["Ta", 0.6136, 0.9376, 0.9752], ["O", 0.4258, 0.2147, 0.1552], ["O", 0.3476, 0.7619, 0.6192], ["O", 0.3811, 0.0636, 0.4099], ["Zr", 0.7055, 0.2228, 0.7827], ["Ta", 0.4768, 0.0876, 0.5417], ["O", 0.7358, 0.1967, 0.1382], ["Ta", 0.591, 0.1768, 0.2107], ["O", 0.3399, 0.6131, 0.8264], ["O", 0.5212, 0.9258, 0.5332], ["O", 0.5172, 0.2402, 0.7893], ["O", 0.6084, 0.6896, 0.5881], ["O", 0.3031, 0.1399, 0.9204], ["O", 0.2118, 0.213, 0.691], ["Ta", 0.9649, 0.5881, 0.6338], ["O", 0.0683, 0.714, 0.0539], ["O", 0.9388, 0.6065, 0.368], ["Zr", 0.7746, 0.6725, 0.9047], ["Ta", 0.6734, 0.5521, 0.6485], ["Ta", 0.7665, 0.1898, 0.5007], ["O", 0.6736, 0.0652, 0.8794], ["O", 0.917, 0.0924, 0.2268], ["O", 0.4409, 0.2585, 0.5549], ["Ta", 0.0756, 0.8428, 0.9523], ["Ta", 0.8047, 0.4986, 0.3694], ["O", 0.4246, 0.5892, 0.4884], ["Ta", 0.3461, 0.1999, 0.7748], ["O", 0.1307, 0.445, 0.9686], ["O", 0.3373, 0.9322, 0.1962], ["Ta", 0.9747, 0.4083, 0.8901], ["O", 0.994, 0.976, 0.0117], ["O", 0.4136, 0.3807, 0.3404], ["O", 0.5454, 0.0441, 0.1145], ["O", 0.3591, 0.3697, 0.8333], ["O", 0.6393, 0.3379, 0.9436], ["Zr", 0.2592, 0.9334, 0.3663], ["O", 0.8442, 0.2877, 0.8846], ["O", 0.4522, 0.9342, 0.9401], ["O", 0.6982, 0.5969, 0.3188], ["O", 0.8302, 0.2276, 0.6456], ["O", 0.4672, 0.4581, 0.0076], ["Zr", 0.3627, 0.0306, 0.0445], ["O", 0.1961, 0.9112, 0.5319], ["Zr", 0.7718, 0.3664, 0.068], ["Ta", 0.4599, 0.4174, 0.4979], ["O", 0.6308, 0.1392, 0.6057], ["O", 0.3738, 0.79, 0.3759], ["O", 0.0508, 0.3322, 0.7648], ["O", 0.0824, 0.2685, 0.2621], ["O", 0.1758, 0.773, 0.2838], ["O", 0.1502, 0.8376, 0.7972], ["O", 0.1178, 0.0245, 0.3313], ["O", 0.6669, 0.8086, 0.9001], ["O", 0.8115, 0.3283, 0.418], ["Zr", 0.0327, 0.6925, 0.2306], ["O", 0.9947, 0.5458, 0.7874], ["Ta", 0.5345, 0.4109, 0.8454], ["Ta", 0.0189, 0.1368, 0.3573], ["O", 0.0759, 0.2184, 0.4959], ["Ta", 0.8891, 0.9564, 0.1387], ["O", 0.6777, 0.3925, 0.72], ["Ta", 0.1237, 0.3293, 0.6115], ["O", 0.812, 0.6355, 0.7245], ["O", 0.7117, 0.6481, 0.0801], ["O", 0.5248, 0.7942, 0.127], ["Zr", 0.3041, 0.5163, 0.9638], ["O", 0.9596, 0.3356, 0.0609], ["O", 0.8316, 0.4471, 0.2151], ["O", 0.619, 0.57, 0.8256], ["O", 0.8728, 0.0866, 0.4486], ["O", 0.9203, 0.8247, 0.2228], ["O", 0.8182, 0.5332, 0.5489], ["O", 0.6014, 0.7806, 0.3503], ["O", 0.1643, 0.6179, 0.6422], ["O", 0.0244, 0.4482, 0.5657], ["Ta", 0.5035, 0.7665, 0.483], ["O", 0.2717, 0.4191, 0.5759], ["O", 0.4894, 0.4797, 0.6705], ["Ta", 0.4374, 0.3874, 0.1734], ["O", 0.2734, 0.3871, 0.1271], ["O", 0.2935, 0.6428, 0.0792], ["O", 0.6027, 0.3566, 0.1824], ["O", 0.9176, 0.7821, 0.9023], ["O", 0.8508, 0.5058, 0.9584], ["O", 0.4782, 0.5723, 0.2124], ["O", 0.017, 0.7477, 0.5973]]}, "run_times": ["r²SCAN and HSE06 on the channel's crystal in our DFT code (8 atoms): 40 s on 16 vCPUs (AMD EPYC).", "melt, quench and vibrations of the glass with PET-MAD, 6 runs (97 atoms): 1,960 to 2,048 s each on 4 vCPUs (AMD EPYC).", "r²SCAN relaxation of the glass in our DFT code, 6 runs (97 atoms): 258 to 1,275 s each on 16 vCPUs (AMD EPYC, Intel Xeon).", "levels of the glass in our DFT code, once with HSE06 and twice with dielectric-dependent PBE0, 6 runs (97 atoms): 197 to 772 s each on 16 vCPUs (AMD EPYC, Intel Xeon).", "melt and quench of the insulator on the channel with PET-MAD, 10 runs (218 atoms): 694 to 1,165 s each on 16 vCPUs (AMD EPYC, Intel Xeon).", "r²SCAN relaxation of the stack in our DFT code, 10 runs (218 atoms): 186 to 633 s each on 16 vCPUs (AMD EPYC, Intel Xeon)."]}